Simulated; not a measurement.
{"formula": "Pd12In3Bi", "space_group": "P4/mmm", "property": "electric field gradients and quadrupole couplings", "method": {"name": "r²SCAN", "program": "our DFT code", "known_error": "In our tests on 74 crystals, 83 quadrupole couplings of various elements lay typically 10% from the measured ones, and within 25% four times in five, though small ones can be far off."}, "notes": ["The gradients are for atoms at rest. Vzz is the tensor's principal value of largest size. A coupling is the size of eQVzz/h, for the isotope's tabulated quadrupole moment Q (Stone, IAEA, INDC(NDS)-0833, 2021, and for Bi arXiv:2503.19488). A site's number counts its element's sites in the structure's order. The gradients are calculated with harder PAW data than usual, which can change the gradients at elements other than Bi by about a tenth.", "Spin–orbit coupling is left out, which can move the gradients at and beside In and Bi. In our tests it moved some heavy elements' by next to nothing, and Bi's in Bi₂Se₃ by over half."], "caution": "Some of these results are doubtful; see the notes after them.", "structure": {"cell": {"a": 4.016, "c": 16.151}, "sites": [["Pd", "1a", 0, 0, 0], ["Pd", "1b", 0, 0, 0.5], ["Pd", "2g", 0, 0, 0.2483], ["Pd", "4i", 0, 0.5, 0.1233], ["Pd", "4i", 0, 0.5, 0.3704], ["In", "1c", 0.5, 0.5, 0], ["In", "2h", 0.5, 0.5, 0.2449], ["Bi", "1d", 0.5, 0.5, 0.5]], "relaxed_in": "r²SCAN", "starting_structure": "a calculated one from the Alexandria database"}, "values": {"sites": {"Pd1": {"Vzz_1e21_V_per_m2": -5.18, "asymmetry": 0.0, "isotope": "105Pd", "quadrupole_coupling_size_MHz": 82.7, "highest_NQR_line_MHz": 24.8}, "Pd2": {"Vzz_1e21_V_per_m2": -9.67, "asymmetry": 0.0, "isotope": "105Pd", "quadrupole_coupling_size_MHz": 154, "highest_NQR_line_MHz": 46.3}, "Pd3": {"Vzz_1e21_V_per_m2": -5.54, "asymmetry": 0.0, "isotope": "105Pd", "quadrupole_coupling_size_MHz": 88.4, "highest_NQR_line_MHz": 26.5}, "Pd4": {"Vzz_1e21_V_per_m2": -4.6, "asymmetry": 0.14, "isotope": "105Pd", "quadrupole_coupling_size_MHz": 73.4, "highest_NQR_line_MHz": 21.9}, "Pd5": {"Vzz_1e21_V_per_m2": -7.56, "asymmetry": 0.03, "isotope": "105Pd", "quadrupole_coupling_size_MHz": 121, "highest_NQR_line_MHz": 36.2}, "In1": {"Vzz_1e21_V_per_m2": -0.26, "asymmetry": 0.0, "isotope": "115In", "quadrupole_coupling_size_MHz": 4.79, "highest_NQR_line_MHz": 0.798}, "In2": {"Vzz_1e21_V_per_m2": 0.11, "asymmetry": 0.0, "isotope": "115In", "quadrupole_coupling_size_MHz": 2.07, "highest_NQR_line_MHz": 0.345}, "Bi": {"Vzz_1e21_V_per_m2": 4.49, "asymmetry": 0.0, "Vzz_axis": "along c", "isotope": "209Bi", "quadrupole_coupling_size_MHz": 45.8, "highest_NQR_line_MHz": 7.63}}}, "ground_state": {"method": "r²SCAN", "program": "our DFT code", "energy_above_hull_meV_per_atom": 19, "magnetic_order": "none"}, "notes_on_the_results": {"notes": ["By Löwdin's projections, Bi's p orbital along the axis of Vzz holds 0.97 electrons, and the two across it 0.99 each on average. These counts move charge from anions to cations, so they compare only between sites with like neighbours, and to about 0.03 electron. In our tests an imbalance of under 0.2 electron followed the gradient poorly.", "The gradient at Pd1, Pd2, Pd3, Pd4 and Pd5 is what is left of large parts that cancel. In our repeats of gradients over 0.3 × 10²¹ V/m² that passed our other checks, our DFT code's and VASP's sizes differed by over a quarter at 3 of 36 sites of Pd and 12 of 55 of Pt.", "At Pd1, Pd2, Pd3, Pd4, Pd5, In1 and In2, a coarser mesh of k-points may change the gradient by up to a quarter, or by 0.04 × 10²¹ V/m² where it is small."]}, "run_times": {"this_property": ["Our DFT code, r²SCAN single point with electric field gradients (16 atoms, 726 k-points, 800 eV cutoff): 51 s on 16 vCPUs (AMD EPYC).", "Our DFT code, r²SCAN single point with electric field gradients (16 atoms, 324 k-points, 800 eV cutoff): 78 s on 4 vCPUs (AMD EPYC).", "Our DFT code, r²SCAN single point (16 atoms, 864 k-points): 36 s on 16 vCPUs (AMD EPYC).", "Together these used 28 vCPU-minutes."]}}